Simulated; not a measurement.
{"formula": "FeNi14Pd", "space_group": "Amm2", "property": "orbital make-up of the electronic states", "method": {"name": "r²SCAN, with Löwdin's projections of the states", "program": "our DFT code", "known_error": "In our tests on 61 crystals, our DFT code and VASP agreed within 0.05 eV on a centre and 1 point on a share nine times in ten, but another choice of orbitals often changes a share by 10 to 60% of itself, and typically moves a centre by 0.1 eV, or by 0.3 for an early metal's d and 0.7 for a metal's p."}, "notes": ["Our DFT code projects the states on free atoms' orbitals, made orthogonal by Löwdin's method, and our own script averages over energy, so counts and shares are approximate.", "A shell's centre is the mean energy of the middle 80% of its filled states, over all its element's atoms, and its marks are the means around their 10% and 90% points. Its count includes its share of the bonds, so a formally empty shell has one too.", "Energies are from the Fermi level, and states are counted down to −12 eV. A shell may have gaps between its marks, so its centre is a mean and needn't be a level. Weight in a distant band can pull a mark far out, and the centre too.", "Densities of states are of both spins, and are converged to about 5%, except beside narrow peaks and in dips. Those at the Fermi level are averaged over about 0.1 eV, so beside a steep edge they take in its tail.", "The rest of the states lies in shells that aren't named, such as most elements' outer s, or in no orbital, as between the atoms. Most metals' empty p shells aren't projected on, so their neighbours' counts and shares take in part of that weight.", "The remaining notes are on the crystal's structure and ground state.", "r²SCAN puts the magnetic metals Cr, Fe and Co too low in energy beside many of their compounds, so one that has been made can seem unstable, most of all where that element is among its competing phases.", "r²SCAN can give a metal moments that are too large, or that the real one lacks, and can choose the wrong order."], "structure": {"cell": {"a": 8.146, "b": 4.994, "c": 8.63}, "sites": [["Fe", "2a", 0, 0, 0], ["Ni", "2b", 0.5, 0, 0.1662], ["Ni", "2b", 0.5, 0, 0.6657], ["Ni", "4c", 0.2503, 0, 0.8328], ["Ni", "4c", 0.2556, 0, 0.3297], ["Ni", "4d", 0, 0.2491, 0.2486], ["Ni", "4e", 0.5, 0.2504, 0.9148], ["Ni", "8f", 0.256, 0.2454, 0.083], ["Pd", "2a", 0, 0, 0.4987]], "relaxed_in": "r²SCAN", "starting_structure": "a calculated one from the Alexandria database"}, "values": {"filled_shells": {"Fe 3d": {"electrons_per_atom": 6.6, "centre_eV": -3.67, "lower_mark_eV": -5.6, "upper_mark_eV": -1.3}, "Ni 3d": {"electrons_per_atom": 8.8, "centre_eV": -2.33, "lower_mark_eV": -4.3, "upper_mark_eV": -0.8}, "Pd 4d": {"electrons_per_atom": 9.3, "centre_eV": -4.11, "lower_mark_eV": -5.8, "upper_mark_eV": -1.4}}, "states_at_the_fermi_level_per_eV_per_atom": 1.06, "mean_states_per_eV_per_atom_in_ranges_from_the_fermi_level": {"−1.5 to 0 eV": 1.68, "−0.3 to 0 eV": 1.03, "0 to 0.3 eV": 1.16, "0 to 1.5 eV": 0.75}, "shares_at_the_fermi_level_percent": {"Ni 3d": 86, "Fe 3d": 3, "Pd 4d": 2, "the rest": 9}, "states_at_the_fermi_level_per_eV_per_atom_of_its_element": {"Fe 3d": 0.44, "Ni 3d": 1.04, "Pd 4d": 0.33}}, "ground_state": {"method": "r²SCAN", "program": "our DFT code", "energy_above_hull_meV_per_atom": 51, "magnetic_order": "ferromagnetic"}, "notes_on_the_results": {"notes": ["Within 1.5 eV of the Fermi level the density of states, per eV and atom and averaged over about 0.1 eV, is highest (3.12) at −1.20 eV. Within 1.5 eV of the Fermi level it is lowest (0.36) at the upper end of that range."]}, "run_times": {"this_property": ["Our DFT code, r²SCAN single point with density of states (16 atoms, 320 k-points, 1,800-point k-mesh for the density of states, spin-polarised): 10 min on 16 vCPUs (Intel Xeon)."]}}